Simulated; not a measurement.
{"formula": "Mn2(HPO3)F2", "space_group": "Pnma", "property": "electric field gradients and quadrupole couplings", "method": {"name": "r²SCAN+U (U = 1.7 eV on Mn)", "program": "dft", "known_error": "In our tests on 74 crystals, none a known magnet or with a U, 83 quadrupole couplings lay typically 10% from the measured ones, but small ones can be far off, and in four salts with nearly degenerate d orbitals Fe's Mössbauer splittings were mostly 1.6 to 3 times too large."}, "notes": ["The gradients are for atoms at rest. Vzz is the tensor's principal value of largest size. A coupling is the size of eQVzz/h, for the isotope's tabulated quadrupole moment Q (Stone, IAEA, INDC(NDS)-0833, 2021). A site's number counts its element's sites in the structure's order.", "The gradients are those of the magnetic state, whose order, uneven filling of the orbitals or slight distortion can give a site a gradient or an asymmetry that the structure's symmetry forbids. Where it makes a site's atoms differ, the largest is given. An NQR line leaves out the hyperfine field of that order, which would split it.", "Our tests had no ²H. Where water or a CH₃, NH₃ or NH₄ group turns, a measured coupling is an average, and can be far smaller.", "The remaining notes are on the crystal's structure and ground state.", "In our tests on oxides of divalent Mn or Ni, the gap in r²SCAN with a U was mostly too narrow, by up to 1.8 eV.", "r²SCAN+U can choose the wrong magnetic order, or give one to a crystal that really has none."], "caution": "Some of these results are doubtful; see the notes after them.", "structure": {"cell": {"a": 7.586, "b": 10.234, "c": 5.53}, "sites": [["Mn", "8d", 0.0978, 0.0616, 0.2508], ["H", "4c", 0.2632, 0.25, 0.6865], ["P", "4c", 0.3356, 0.25, 0.9179], ["O", "4c", 0.1819, 0.25, 0.1012], ["O", "8d", 0.0518, 0.6265, 0.4419], ["F", "8d", 0.1547, 0.5453, 0.9277]], "relaxed_in": "r²SCAN+U (U = 1.7 eV on Mn)", "starting_structure": "a measured one from the Crystallography Open Database"}, "values": {"sites": {"Mn": {"Vzz_1e21_V_per_m2": 0.81, "asymmetry": 0.84, "Vzz_axis": "at 56° to its shortest bond (to F)", "isotope": "55Mn", "quadrupole_coupling_size_MHz": 6.45, "highest_NQR_line_MHz": 1.75}, "H": {"Vzz_1e21_V_per_m2": 1.75, "asymmetry": 0.01, "isotope": "2H", "quadrupole_coupling_size_MHz": 0.121, "highest_NQR_line_MHz": 0.091}, "P": {"Vzz_1e21_V_per_m2": -2.84, "asymmetry": 0.12}, "O1": {"Vzz_1e21_V_per_m2": 7.9, "asymmetry": 0.56, "isotope": "17O", "quadrupole_coupling_size_MHz": 4.89, "highest_NQR_line_MHz": 1.39}, "O2": {"Vzz_1e21_V_per_m2": 8.06, "asymmetry": 0.58, "isotope": "17O", "quadrupole_coupling_size_MHz": 4.99, "highest_NQR_line_MHz": 1.41}, "F": {"Vzz_1e21_V_per_m2": -4.91, "asymmetry": 0.39}}}, "ground_state": {"method": "r²SCAN+U", "program": "dft", "energy_above_hull_meV_per_atom": 0, "magnetic_order": "antiferromagnetic"}, "notes_on_the_results": {"notes": ["By Löwdin's projections, Mn's d orbitals hold 5.19 electrons, and dxy + dx²−y² − (dxz + dyz)/2 − dz² is +0.01, with z along the axis of Vzz. These counts move charge from anions to cations, so they compare only between sites with like neighbours, and to about 0.03 electron. A positive imbalance makes Vzz more positive, but uneven p orbitals, which aren't counted, often outweigh it.", "Where the asymmetry is near 1, Vzz's sign and axis say little."]}, "run_times": {"this_property": ["r²SCAN+U single point with electric field gradients (36 atoms, 96 k-points, spin-polarised): 52 s on 16 vCPUs (AMD EPYC).", "r²SCAN+U single point (36 atoms, 96 k-points, spin-polarised): 84 s on 16 vCPUs (AMD EPYC).", "Together these used 36 vCPU-minutes."]}}